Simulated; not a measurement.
{"series": "Steps on Cu(110)", "what_changes": "the step's direction", "about": "These values are gathered from the members' own records, and the series may have further members that aren't given here. A pair of members is compared in the methods that have both. The methods disagree on it if two put it in opposite orders, each by more than any stated margin, and it's otherwise too close to tell if one is within that margin. Signs are counted likewise. A percentage is null where the mean size is within the margin. Agreement between methods doesn't show that they're right.", "quantities": [{"quantity": "the step's energy with the widest terraces calculated, in meV/Å", "methods_and_checks": ["Single points in VASP on PBEsol's structures, each stretched to the method's own bulk lattice, at 0 K and with no reconstruction. The slabs are about 18 Å thick, with 0.3 eV of smearing. The method missed our check against eight measured ratios of step energies, with a median error of 14% in r²SCAN+rVV10."], "members": [{"member": "the step along [001]", "note": "Of the (5 5 -1) face: The thinner slab moves PBEsol's dipole of -0.016 debye by 0.012, so the dipoles are only rough. Of the (7 7 -1) face: A numerical check moves PBEsol's 7 meV by 7 meV, so the values may be off by about as much. The thinner slab moves PBEsol's dipole of -0.028 debye by 0.018, so the dipoles are only rough. Of the (9 9 -1) face: A numerical check moves PBEsol's 7 meV by 13 meV, so the values may be off by about as much. The thinner slab moves PBEsol's dipole of -0.038 debye by 0.022, so the dipoles are only rough. Of the (320) face: The thinner slab moves PBEsol's dipole of 0.033 debye by 0.021, so the dipoles are only rough. Of the (430) face: The thinner slab moves PBEsol's dipole of 0.023 debye by 0.016, so the dipoles are only rough. Of the (650) face: The thinner slab moves PBEsol's dipole of 0.002 debye by 0.009, so the dipoles are only rough. Of the (5 3 -1) face: The thinner slab moves PBEsol's dipole of 0.014 debye by 0.011, so the dipoles are only rough. Of the (7 5 -1) face: The thinner slab moves PBEsol's dipole of 0.025 debye by 0.017, so the dipoles are only rough. Of the (11 9 -1) face: The thinner slab moves PBEsol's dipole of 0.006 debye by 0.009, so the dipoles are only rough. Of the (13 11 -1) face: The thinner slab moves PBEsol's dipole of 0.028 debye by 0.033, so the dipoles are only rough. The steps around some island would cost no energy in RPBE, so no shape is given there. The lowest step's energy is under 20 meV/Å, so a numerical error of a few meV/Å would change the ratios and the shape greatly.", "r²SCAN+rVV10": 49.1, "PBEsol": 45.9, "RPBE": 32.6, "LDA": 49.5}, {"member": "the step along [1-10]", "note": "Of the (5 5 -1) face: The thinner slab moves PBEsol's dipole of -0.016 debye by 0.012, so the dipoles are only rough. Of the (7 7 -1) face: A numerical check moves PBEsol's 7 meV by 7 meV, so the values may be off by about as much. The thinner slab moves PBEsol's dipole of -0.028 debye by 0.018, so the dipoles are only rough. Of the (9 9 -1) face: A numerical check moves PBEsol's 7 meV by 13 meV, so the values may be off by about as much. The thinner slab moves PBEsol's dipole of -0.038 debye by 0.022, so the dipoles are only rough. Of the (320) face: The thinner slab moves PBEsol's dipole of 0.033 debye by 0.021, so the dipoles are only rough. Of the (430) face: The thinner slab moves PBEsol's dipole of 0.023 debye by 0.016, so the dipoles are only rough. Of the (650) face: The thinner slab moves PBEsol's dipole of 0.002 debye by 0.009, so the dipoles are only rough. Of the (5 3 -1) face: The thinner slab moves PBEsol's dipole of 0.014 debye by 0.011, so the dipoles are only rough. Of the (7 5 -1) face: The thinner slab moves PBEsol's dipole of 0.025 debye by 0.017, so the dipoles are only rough. Of the (11 9 -1) face: The thinner slab moves PBEsol's dipole of 0.006 debye by 0.009, so the dipoles are only rough. Of the (13 11 -1) face: The thinner slab moves PBEsol's dipole of 0.028 debye by 0.033, so the dipoles are only rough. The steps around some island would cost no energy in RPBE, so no shape is given there. The lowest step's energy is under 20 meV/Å, so a numerical error of a few meV/Å would change the ratios and the shape greatly.", "r²SCAN+rVV10": 7.6, "PBEsol": 2.9, "RPBE": -2.0, "LDA": 3.6}, {"member": "the step along [1-12]", "note": "Of the (5 5 -1) face: The thinner slab moves PBEsol's dipole of -0.016 debye by 0.012, so the dipoles are only rough. Of the (7 7 -1) face: A numerical check moves PBEsol's 7 meV by 7 meV, so the values may be off by about as much. The thinner slab moves PBEsol's dipole of -0.028 debye by 0.018, so the dipoles are only rough. Of the (9 9 -1) face: A numerical check moves PBEsol's 7 meV by 13 meV, so the values may be off by about as much. The thinner slab moves PBEsol's dipole of -0.038 debye by 0.022, so the dipoles are only rough. Of the (320) face: The thinner slab moves PBEsol's dipole of 0.033 debye by 0.021, so the dipoles are only rough. Of the (430) face: The thinner slab moves PBEsol's dipole of 0.023 debye by 0.016, so the dipoles are only rough. Of the (650) face: The thinner slab moves PBEsol's dipole of 0.002 debye by 0.009, so the dipoles are only rough. Of the (5 3 -1) face: The thinner slab moves PBEsol's dipole of 0.014 debye by 0.011, so the dipoles are only rough. Of the (7 5 -1) face: The thinner slab moves PBEsol's dipole of 0.025 debye by 0.017, so the dipoles are only rough. Of the (11 9 -1) face: The thinner slab moves PBEsol's dipole of 0.006 debye by 0.009, so the dipoles are only rough. Of the (13 11 -1) face: The thinner slab moves PBEsol's dipole of 0.028 debye by 0.033, so the dipoles are only rough. The steps around some island would cost no energy in RPBE, so no shape is given there. The lowest step's energy is under 20 meV/Å, so a numerical error of a few meV/Å would change the ratios and the shape greatly.", "r²SCAN+rVV10": 43.4, "PBEsol": 39.6, "RPBE": 28.0, "LDA": 41.9}], "agreement": {"margin": 3.0, "all methods": {"on_each_member's_sign": {"agree": 2, "disagree": 0, "too_close_to_tell": 1}, "on_each_pair's_order": {"agree": 3, "disagree": 0}}, "PBEsol against r²SCAN+rVV10": {"on_each_member's_sign": {"agree": 2, "disagree": 0, "too_close_to_tell": 1}, "on_each_pair's_order": {"agree": 3, "disagree": 0}, "mean_difference": -3.9, "mean_absolute_difference_as_percent_of_the_mean_size": 11.7, "mean_absolute_difference_in_changes_between_members_as_percent_of_their_mean_size": 3.6}, "RPBE against r²SCAN+rVV10": {"on_each_member's_sign": {"agree": 2, "disagree": 0, "too_close_to_tell": 1}, "on_each_pair's_order": {"agree": 3, "disagree": 0}, "mean_difference": -13.8, "mean_absolute_difference_as_percent_of_the_mean_size": 41.5, "mean_absolute_difference_in_changes_between_members_as_percent_of_their_mean_size": 16.6}, "LDA against r²SCAN+rVV10": {"on_each_member's_sign": {"agree": 3, "disagree": 0}, "on_each_pair's_order": {"agree": 3, "disagree": 0}, "mean_difference": -1.7, "mean_absolute_difference_as_percent_of_the_mean_size": 5.9, "mean_absolute_difference_in_changes_between_members_as_percent_of_their_mean_size": 10.6}}}]}